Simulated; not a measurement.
{"formula": "FePd2Pt6", "space_group": "P4_2/mnm", "property": "Bader charges", "method": {"name": "r²SCAN, with Bader's analysis of the density", "program": "our DFT code", "known_error": "In our tests on over 100 crystals, our DFT code's and VASP's mean charges of an element differed by 0.01 e in the median, and by about 0.3 e at most, in perchlorates, where our DFT code's match a calculation with all the electrons."}, "notes": ["Sites are numbered by element in the order of the structure's list, and are given only where an element's atoms differ by 0.05 e or more.", "A Bader charge is not an oxidation state: in a salt it's usually smaller, and in an alloy it also counts how the atoms share the space.", "Our own script averages the atoms' charges, and gives any maximum of the density on a bond between two like atoms of a non-metal or metalloid to those atoms.", "Electrons between the atoms, as in an electride, count as an atom's unless the density has a maximum there.", "The values leave out spin–orbit coupling.", "The remaining notes are on the crystal's structure and ground state.", "r²SCAN puts the magnetic metals Cr, Fe and Co too low in energy beside many of their compounds, so one that has been made can seem unstable, most of all where that element is among its competing phases.", "r²SCAN can give a metal moments that are too large, or that the real one lacks, and can choose the wrong order."], "values": {"mean_charges_e": {"Fe": 1.03, "Pd": 0.05, "Pt": -0.19}, "charges_of_unlike_sites_e": {"Pt1": -0.23, "Pt2": -0.17}, "mean_basin_volumes_Å3": {"Fe": 9.6, "Pd": 13.9, "Pt": 16.1}}, "structure": {"cell": {"a": 8.316, "c": 3.877}, "sites": [["Fe", "2a", 0, 0, 0], ["Pd", "4f", 0.3372, 0.3372, 0], ["Pt", "4g", 0.3377, 0.6623, 0], ["Pt", "8i", 0.0012, 0.3292, 0]], "relaxed_in": "r²SCAN", "starting_structure": "a guess, made by putting other elements into another crystal's structure, and relaxing or resizing it with learned potentials"}, "ground_state": {"method": "r²SCAN", "program": "our DFT code", "energy_above_hull_meV_per_atom": 4, "magnetic_order": "ferromagnetic"}, "run_times": {"this_property": ["Our DFT code, r²SCAN single point with Bader charges (18 atoms, 350 k-points, spin-polarised): 1.9 min on 16 vCPUs (Intel Xeon)."]}}